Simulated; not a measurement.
{"formula": "YCo3Zn2", "space_group": "P6/mmm", "property": "plasma frequency and Fermi velocity", "method": {"name": "r²SCAN", "program": "The DFT code and BoltzTraP2 26.3.1", "known_error": "In our tests on 28 metals, its plasma frequencies missed the measured ones by 13% in the median and were mostly too high, most of all in the magnets Fe and FeSn, at 1.7 and 2.6 times the measured."}, "notes": ["BoltzTraP2 interpolated the bands from 189 irreducible k-points. The sums over the Fermi surface are at 300 K, without spin–orbit coupling. The plasma frequency is Drude's, unscreened. All electrons are taken to have one mean free path λ, which isn't calculated. Correlations that make electrons heavier are left out.", "These are the figures of the magnetic order that is given, and can change much with that order.", "The remaining notes are on the crystal's structure and ground state.", "r²SCAN puts the magnetic metals Cr, Fe and Co too low in energy beside many of their compounds, so one that has been made can seem unstable, most of all where that element is among its competing phases.", "r²SCAN can give a metal moments that are too large, or that the real one lacks, and can choose the wrong order."], "structure": {"cell": {"a": 5.001, "c": 4.074}, "sites": [["Y", "1a", 0, 0, 0], ["Co", "3g", 0.5, 0, 0.5], ["Zn", "2c", "1/3", "2/3", 0]], "relaxed_in": "r²SCAN", "starting_structure": "a guess, made by putting other elements into a known structure and scaling its cell"}, "values": {"plasma_frequency_eV": 4.42, "rms_fermi_velocity_1e5_m_per_s": 5.84, "resistivity_times_mean_free_path_1e-16_ohm_m2": 16.5, "lowest_plasma_frequency_eV": 3.41, "highest_plasma_frequency_eV": 5.94, "resistivity_times_mean_free_path_along_best_axis_1e-16_ohm_m2": 10.6, "resistivity_times_mean_free_path_along_worst_axis_1e-16_ohm_m2": 22.8, "spin_polarisation_of_current_percent": 57}, "ground_state": {"method": "r²SCAN", "program": "dft", "energy_above_hull_meV_per_atom": 56, "magnetic_order": "ferromagnetic"}, "notes_on_the_results": {"notes": ["The plasma frequency is 3.41 eV in the ab plane and 5.94 along c, with a root mean square of 4.42.", "The resistivity times λ is 22.8 × 10⁻¹⁶ Ω m² in the ab plane and 10.6 along c, with a harmonic mean of 16.5.", "The mean plasma frequency is 3.91 eV for the majority spin and 2.06 eV for the minority spin, which add in squares. In these sums the two spins have 0.17 and 0.16 states per eV and atom, with root-mean-square velocities of 7.22 and 3.89 × 10⁵ m/s. With one relaxation time, the current's spin polarisation is 57%, in favour of the majority spin."]}, "run_times": {"this_property": ["r²SCAN single point with band energies (6 atoms, 1,200 k-points, bands at 84 k-points, spin-polarised): 30 s on 4 vCPUs (AMD EPYC).", "r²SCAN single point with band energies, 2 runs (6 atoms, 1,200 k-points, spin-polarised): 11 s (bands at 189 k-points) and 18 s (bands at 320 k-points) on 16 vCPUs (AMD EPYC).", "BoltzTraP2, band interpolation and Boltzmann transport, 2 runs (6 atoms, 12 bands): 19 s (189 irreducible k-points) and 21 s (84 irreducible k-points) on 4 vCPUs (AMD EPYC).", "Together these used 12 vCPU-minutes."]}}